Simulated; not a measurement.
{"formula": "Sr2Ge", "space_group": "P6_3/mmc", "property": "optical response and colour of a metal", "method": {"name": "r²SCAN", "program": "dft", "known_error": "In our tests on 21 metals, its reflectance near 633 nm missed the measured one by 4 percentage points in the median, but by 19 to 28 in copper, TiN and AuAl₂, and in an earlier test by 38 in VN."}, "notes": ["The spectrum is that of independent particles, without local fields or spin–orbit coupling. The free electrons' damping isn't calculated, but taken as 0.1 eV. The transitions between bands are smeared by 0.1 eV, and their lifetimes, which would smooth peaks and dips, are left out.", "A reflectance is a flat surface's at normal incidence, and the colour is that of its mirror reflection in daylight. They and ε are means over polarisations. The film is free-standing and has that mean ε, and the sunlight is AM1.5G. The sphere is far smaller than the wavelength, and a value for a range is a mean over photon energy."], "caution": "Some of these results are doubtful; see the notes after them.", "structure": {"cell": {"a": 5.414, "c": 7.599}, "sites": [["Sr", "2a", 0, 0, 0], ["Sr", "2c", "1/3", "2/3", 0.25], ["Ge", "2d", "1/3", "2/3", 0.75]], "relaxed_in": "r²SCAN", "starting_structure": "a calculated one from the Alexandria database"}, "values": {"unscreened_plasma_energy_of_free_electrons_eV": null, "polarisation_of_plasmon_and_onset": "none, as they are those of the mean ε", "lowest_plasmon_eV": null, "interband_onset_eV": null, "reflectance_percent": {"450 nm": 52, "550 nm": 48, "633 nm": 48, "650 nm": 47}, "permittivity_at_633_nm": {"ε1": 11, "ε2": 19}, "interband_ε2": {"0.5 eV": 1.7, "0.75 eV": 2.1, "1 eV": 7.0, "1.25 eV": 12, "1.5 eV": 13, "2 eV": 19, "3 eV": 8.1, "5 eV": 6.5}, "colour_CIELAB": {"L*": 75, "a*": -1, "b*": -3, "C*": 3}, "sunlight_absorbed_by_an_opaque_piece_percent": 55, "daylight_through_a_10_nm_film_percent": 24, "width_of_hyperbolic_range_eV": 0.0, "absorption_of_a_small_sphere_in_water_um2_per_um3": {"400 to 700 nm": 17, "700 to 1350 nm": 3.0}, "mean_interband_ε2_from_800_to_2500_nm": 7.3}, "ground_state": {"method": "r²SCAN", "program": "dft", "energy_above_hull_meV_per_atom": 84, "magnetic_order": "none"}, "notes_on_the_results": {"notes": ["In this method it is a semimetal, whose few free carriers depend on how the Fermi level is smeared. Their plasma energy comes out about 0.8 eV (0.8 across c and 0.9 along c), which is too rough to count as a value, and the plasmon gets none either.", "Up to 8 eV, the mean ε₂ of the transitions between bands has local peaks of 19 at 2.4 eV and 10 at 3.5 eV. It is already over 1 at 0.3 eV, the lowest energy that is looked at, so no onset is given.", "Between 0.5 and 5 eV, a small sphere of it in water absorbs with its most prominent peak at 3.04 eV, where its cross-section for each volume is 38 μm² per μm³ and ε is −1.5 + 7.1i for the polarisation that absorbs most. By 5 eV that cross-section has risen further, to 84. The sphere's plasmon needs ε₁ near −3.5 and a small ε₂.", "From 3.82 eV to 4.19 eV, ε₁ is negative for one polarisation and positive for another, and that is the widest of several such stretches. But to count as hyperbolic it has to be larger in size than ε₂ in both, and no such range is 0.05 eV wide. Within that stretch it comes nearest at 4.08 eV, where ε is −0.57 + 7.4i across c and 0.35 + 7.7i along c.", "The remaining notes are on the crystal's structure and ground state.", "The crystal lies 84 meV per atom above another structure of this formula, a measured one (COD 1520914) in space group Pnma."]}, "run_times": {"this_property": ["r²SCAN single point with independent-particle optics (6 atoms, 384 k-points, 107 bands, k·p interpolation between the k-points): 58 s on 4 vCPUs (Intel Xeon)."]}}